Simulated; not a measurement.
{"formula": "Cu2HgSnSe2S2", "space_group": "C2", "property": "core-level shift in X-ray photoemission", "of": {"line": "S 2p", "reference": "2H-TaS₂, in space group 194"}, "method": {"name": "r²SCAN without spin–orbit coupling, with a core electron taken out of one atom in a supercell of 48 atoms, and the valence electrons relaxed (ΔSCF). Our own script subtracts the reference crystal's result", "program": "VASP 6.6.1", "known_error": "In our tests on 43 lines of metals it missed the measured shifts by 0.3 eV on average, and Pd's and Pt's in intermetallics were about 0.6 too high."}, "notes": ["A positive shift is a higher binding energy than the reference's. The initial-state part is from the level's depth in the ground state, and the screening part is positive where the hole is screened less well than in the reference. Satellites, vibrations and surfaces are left out.", "The level's depth is from the crystal's own cell, and the screening part from two runs of the supercell with the same settings, with the hole and without. There the hole's atom is a species of its own, and the others may have softer PAW files.", "The reference was calculated at its measured structure.", "The remaining notes are on the crystal's structure and ground state.", "r²SCAN puts Cu's and Ag's filled d levels too high, so such a compound's gap is typically 0.6 to 1.1 eV too narrow, and can close."], "caution": "Some of these results are doubtful; see the notes after them.", "values": {"binding_energy_from_the_fermi_level_eV": 161.92, "binding_energy_shift_eV": 1.11, "initial_state_part_eV": 1.15, "screening_part_eV": -0.04, "counted_from": "the Fermi level", "reference_counted_from": "the Fermi level"}, "structure": {"cell": {"a": 12.547, "b": 5.716, "c": 5.73, "beta": 116.69}, "sites": [["Cu", "4c", 0.2502, 0, 0.2793], ["Hg", "2a", 0, 0.4961, 0], ["Sn", "2b", 0, 0.0124, 0.5], ["Se", "4c", 0.1445, 0.7621, 0.8853], ["S", "4c", 0.1389, 0.2444, 0.3974]], "relaxed_in": "r²SCAN", "starting_structure": "a calculated one from the Open Quantum Materials Database"}, "ground_state": {"method": "r²SCAN", "program": "our DFT code", "energy_above_hull_meV_per_atom": 20, "magnetic_order": "none"}, "notes_on_the_results": {"notes": ["The crystal has too few states at the Fermi level to take the hole's electron, so the supercell is left charged, with no correction for that. The energies may be too low by 0.1 to 0.3 eV."]}, "run_times": {"this_property": ["VASP, r²SCAN ground state with its core levels, 2 runs: 26 s (6 atoms, 900 k-points) and 4.8 min (8 atoms, 560 k-points) on 16 vCPUs (Intel Xeon).", "VASP, r²SCAN ΔSCF core-level binding energy from a ground state and a core-hole run, 3 runs: from 9.6 min to 17 min (both of those: 48 atoms, 3×3×3 k-mesh) on 16 vCPUs, summing to 40 min.", "Together these used 12 vCPU-hours.", "Its runs, timed or not, include those on its reference."]}}